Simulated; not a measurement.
{"formula": "Ag6NiF8", "space_group": "R-3", "property": "band gap and magnetic moments under pressure", "method": {"name": "r²SCAN+U (U = 2.4 eV on Ni), from cells of slightly less and more volume with the shape and atoms relaxed, at 0 K", "program": "dft", "known_error": "In our tests of r²SCAN on nine mostly stiff crystals without moments, the gap's dE/d ln V was on average 1.0 eV from the measured one and its dE/dP 7 meV per GPa, though a soft crystal's error per GPa can be many times that, and those tests say nothing of a magnet's slopes."}, "notes": ["The remaining notes are on the crystal's structure and ground state.", "In our tests on five chlorides and bromides, the gap in r²SCAN with a U was up to 1.5 eV too narrow. We have tested no fluoride, whose gap may be several eV too narrow.", "r²SCAN+U can choose the wrong magnetic order, or give one to a crystal that really has none."], "caution": "The crystal's structure or ground state is in some doubt; see the notes after the results.", "values": {"gap_slope_with_pressure_meV_per_GPa": -15.2, "gap_slope_with_log_volume_eV": 1.2, "least_direct_gap_slope_with_log_volume_eV": 1.18, "log_moment_slope_with_log_volume": -0.01, "hydrostatic_bulk_modulus_GPa": 78.4}, "structure": {"cell": {"a": 7.078, "c": 14.103}, "sites": [["Ag", "18f", 0.0057, 0.4199, 0.0926], ["Ni", "3a", 0, 0, 0], ["F", "6c", 0, 0, 0.3473], ["F", "18f", 0.0272, 0.2435, 0.918]], "relaxed_in": "r²SCAN+U (U = 2.4 eV on Ni)", "starting_structure": "a calculated one from the Alexandria database"}, "ground_state": {"method": "r²SCAN+U", "program": "dft", "energy_above_hull_meV_per_atom": 16, "band_gap_eV": 0.89, "magnetic_order": "ferromagnetic", "kind_of_order_is_decided_in_this_method": false}, "notes_on_the_results": {"notes": ["With 2% less and more volume (steps of 0.02 in ln V), and the shape and atoms relaxed, in the same magnetic order, the pressure changes by +1.65 and −1.49 GPa, which is a bulk modulus of 78.4 GPa. Each 1% of volume changes a by 0.39% and c by 0.22%.", "The r²SCAN+U gap changes by −23 meV when squeezed and by +25 meV when stretched, so dE/d ln V is 1.20 eV and dE/dP is −15.2 meV per GPa.", "The least direct gap changes by −23 meV when squeezed and by +25 meV when stretched, so its dE/d ln V is 1.18 eV and its dE/dP is −15.1 meV per GPa.", "The integral of the spin density's size, which is 0.14 μB per atom, changes by +0.02% when squeezed and by −0.02% when stretched, so d ln m/d ln V is −0.01. The net moment doesn't change.", "The remaining notes are on the crystal's structure and ground state.", "The magnetic order is undecided, since the lowest states are too close to rank with confidence."]}, "run_times": {"this_property": ["r²SCAN+U relaxation in a fixed cell, 5 runs (15 atoms, 6×6×6 k-mesh, spin-polarised): from 19 s (2 steps) to 33 s (5 steps) on 16 vCPUs (AMD EPYC), summing to 2.1 min.", "r²SCAN+U single point with band energies, 3 runs (15 atoms, 6×6×6 k-mesh, bands at 30 k-points, spin-polarised): 15 to 17 s each on 16 vCPUs (AMD EPYC), summing to 47 s.", "Together these used 47 vCPU-minutes."]}}